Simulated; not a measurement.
{"formula": "MgCd2Te3", "space_group": "Cc", "property": "point defect", "of": {"defect": "Al on Mg's site"}, "method": {"name": "HSE06 supercell at one k-point, with the atoms held where r²SCAN+rVV10 left them after a search in PBEsol, and corrected for its size", "program": "VASP 6.6.1, with our DFT code for the band gap and the permittivities, and pydefect 0.10.1 for the correction", "known_error": "Twenty donors' levels were 0.13 eV from measured ones on average, but the eight deeper than 0.1 eV were 0.3 off and the worst 1.2."}, "notes": ["Charges from +1 to −1 were calculated, in a supercell of 48 atoms whose images lie 12.1 Å apart. There, at one mean-value k-point, away from Γ, VASP relaxed eleven defect structures with PBEsol, and then, with r²SCAN+rVV10, the best at each charge that the defect held. A relaxation stops, often at its first step in the second functional, once it is predicted to gain under 4 meV more in the first or 8 meV in the second, and that gain is counted. One that runs out of steps may have up to 50 meV left. The size correction (after Kumagai and Oba) uses a static permittivity of 9.1 to 9.2 by axis.", "Only the nearest neighbours are listed, so longer bonds may be left out.", "A shallow level's depth isn't the hybrid's own, since the model takes its mass and permittivity from the study in r²SCAN.", "The remaining notes are on the crystal's structure and ground state.", "The gap in r²SCAN+rVV10 is typically 20 to 30% too narrow, by our tests.", "With spin–orbit coupling a gap in r²SCAN+rVV10 is usually too narrow, so it needn't be nearer the real one than the gap without."], "values": {"host_band_gap_eV": 2.15, "stable_charges": [1, 0], "transition_levels": [{"charges": "+1/0", "above_valence_band_eV": 2.12, "below_conduction_band_eV": 0.02, "kind": "shallow donor"}]}, "structure": {"cell": {"a": 7.946, "b": 13.766, "c": 7.953, "beta": 109.47}, "sites": [["Mg", "4a", 0, 0.0829, 0], ["Cd", "4a", 0.0007, 0.2493, 0.5018], ["Cd", "4a", 0.0013, 0.4166, 0.0012], ["Te", "4a", 0.3715, 0.0836, 0.1244], ["Te", "4a", 0.3776, 0.2522, 0.6251], ["Te", "4a", 0.3784, 0.4189, 0.1291]], "relaxed_in": "r²SCAN+rVV10", "starting_structure": "a calculated one from the Alexandria database"}, "ground_state": {"method": "r²SCAN+rVV10", "program": "our DFT code", "energy_above_hull_meV_per_atom": 2, "magnetic_order": "none"}, "notes_on_the_results": {"notes": ["VASP then ran HSE06 on three of the defect's structures and on the perfect cell, with the atoms held. Those are the states that were stable in r²SCAN or might become so, and the hybrid hasn't tested any other charge. The valence-band top is the perfect cell's highest level, moved by r²SCAN's step from its k-point to the true top, and the gap of 2.1 eV is HSE06's by our DFT code. These values leave out spin–orbit coupling, which narrows the ground state's gap by 0.26 eV.", "As the Fermi level rises through the gap, the defect's charge goes from +1 to 0. (+1/0) is shallow: no deeper state of its electron was found, and a hydrogen-like model with a calculated band mass of 0.15 free-electron masses binds it by roughly 0.024 eV. No negative state was found to be stable in the gap (though the crossing (+1/−1) lies only 0.30 eV inside the conduction band).", "Counting from the valence-band top, the study from r²SCAN+rVV10's energies, in the same gap, has (+1/0) shallow, about 0.024 eV from the conduction-band bottom by a hydrogen-like model.", "At a charge of +1, it has 4 Te at 2.65 Å, where Mg had 4 Te at 2.78 Å."]}, "run_times": {"this_property": ["Our DFT code, r²SCAN single point, 2 runs (12 atoms): 16 s (3×3×3 k-mesh) and 43 s (96 k-points) on 4 vCPUs (Intel Xeon 6975P-C).", "Our DFT code, r²SCAN single point with band energies, 3 runs (12 atoms): from 18 s (3×3×3 k-mesh, bands at 5 k-points) to 40 s (3×3×3 k-mesh, bands at 80 k-points) on 4 vCPUs, summing to 88 s.", "Our DFT code, HSE06 single point (12 atoms, 3×3×3 k-mesh): 2.4 min on 16 vCPUs (AMD EPYC).", "Our DFT code, r²SCAN DFPT Γ-point phonons, permittivity and Born charges with their ground state (12 atoms, 36 k-points, 180-point k-mesh for the density and further k-points of its own for the field's response): 11 s on one H100 GPU.", "pydefect, finite-size charge corrections, 15 runs: 2 to 3 s each on 4 vCPUs (AMD EPYC), summing to 36 s.", "Its runs, timed or not, include those on the perfect crystal, and the semilocal search for the defect's structures."]}}